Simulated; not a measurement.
{"formula": "Zr3Pt2", "space_group": "P4/mbm", "property": "electric field gradients and quadrupole couplings", "method": {"name": "r²SCAN", "program": "dft", "known_error": "These runs use's own PAW data, which differ from the ground state's."}, "notes": ["The gradients are for atoms at rest. Vzz is the tensor's principal value of largest size. A coupling is the size of eQVzz/h, for the isotope's tabulated quadrupole moment Q (Stone, IAEA, INDC(NDS)-0833, 2021). A site's number counts its element's sites in the structure's order.", "Spin–orbit coupling is left out, which can move the gradients at and beside Pt. In our tests it moved some heavy elements' by next to nothing, and Bi's in Bi₂Se₃ by over half.", "We haven't compared a gradient at Pt with measurement, so the known error doesn't cover it."], "caution": "Some of these results are doubtful; see the notes after them.", "values": {"sites": {"Zr1": {"Vzz_1e21_V_per_m2": 7.89, "asymmetry": 0.0, "isotope": "91Zr", "quadrupole_coupling_size_MHz": 33.6, "highest_NQR_line_MHz": 10.1}, "Zr2": {"Vzz_1e21_V_per_m2": 5.13, "asymmetry": 0.73, "isotope": "91Zr", "quadrupole_coupling_size_MHz": 21.8, "highest_NQR_line_MHz": 6.04}, "Pt": {"Vzz_1e21_V_per_m2": 36.9, "asymmetry": 0.14, "Vzz_axis": "along c"}}}, "structure": {"cell": {"a": 7.622, "c": 3.428}, "sites": [["Zr", "2a", 0, 0, 0], ["Zr", "4h", 0.168, 0.668, 0.5], ["Pt", "4g", 0.3693, 0.8693, 0]], "relaxed_in": "r²SCAN", "starting_structure": "a calculated one from the Alexandria database"}, "ground_state": {"method": "r²SCAN", "program": "dft", "energy_above_hull_meV_per_atom": 55, "magnetic_order": "none"}, "notes_on_the_results": {"notes": ["By Löwdin's projections in the DFT code, Pt's d orbitals hold 8.89 electrons, and dxy + dx²−y² − (dxz + dyz)/2 − dz² is −0.08, with z along the axis of Vzz. These counts move charge from anions to cations, so they compare only between sites with like neighbours, and to about 0.03 electron. A positive imbalance makes Vzz more positive, but uneven p orbitals, which aren't counted, often outweigh it.", "The gradient at Pt is what is left of large parts that cancel.", "At Zr1 and Zr2, a coarser mesh of k-points may change the gradient by up to a quarter, or by 0.04 × 10²¹ V/m² where it is small."]}, "run_times": {"this_property": ["r²SCAN single point with electric field gradients (10 atoms, 2,106 k-points): 1.9 min on 4 vCPUs (Intel Xeon).", "r²SCAN single point with electric field gradients on a coarser k-mesh as a check (10 atoms, 980 k-points): 74 s on 4 vCPUs (Intel Xeon).", "r²SCAN single point (10 atoms, 450 k-points): 31 s on 4 vCPUs (AMD EPYC).", "Together these used 15 vCPU-minutes."]}}